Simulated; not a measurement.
{"formula": "CsTbCdSe3", "space_group": "Cmcm", "property": "the f ion's valence, multiplet and levels, and the gap that they leave", "method": {"name": "the Hubbard-I limit, starting from the crystal as relaxed in r²SCAN+rVV10", "program": "Elk 10.2.4; Quantum ESPRESSO 7.5 for the free ion's tabulated level and orbital", "run_in": "PBEsol", "as_run": ["Hubbard-I limit, from all-electron PBEsol without spin in Elk, with Tb's 4f electrons held in its core. The model omits their mixing with the bands, and their crystal field. The count is changed on every Tb at once, so a dilute one's levels may differ."], "by_quantity": ["effective moment of the f ion: the free ion's multiplets, at 300 K", "position of the lowest empty 4f level, valence of the f ion: Hubbard-I limit"], "in_general": "All-electron PBEsol holds the f electrons in the core. Half an electron more or fewer gives the energy to gain or lose one. The free ion's multiplets are added, scaled to the lanthanides' measured spectra and ionisation energies (NIST). Mixing, crystal field and relaxation are left out. The loss energy is within 0.4 eV of EuO's and Ce₂O₃'s measured gaps, the gain energy 1 eV under Eu₂O₃'s (arXiv:1203.6771, cond-mat/0503667). Elk gives the crystal's levels, Quantum ESPRESSO the free ion's level and orbital, and TRIQS its multiplets. Our own scripts integrate the orbital's repulsion, add these up and choose the valence.", "caveats": ["PBEsol puts the filled bands too high.", "The f level, and any gap that it sets, moves by about 0.3 eV with the size of the sphere in which the f electrons are held.", "Our PAW files hold the 4f electrons of Tb in the core, as those of a trivalent ion, so its 4f moments and levels are left out unless a method treats that shell by name."]}, "notes": ["Hubbard-I limit, from all-electron PBEsol without spin in Elk, with Tb's 4f electrons held in its core. The model omits their mixing with the bands, and their crystal field. The count is changed on every Tb at once, so a dilute one's levels may differ."], "structure": {"cell": {"a": 4.254, "b": 15.818, "c": 11.094}, "sites": [["Cs", "4c", 0, 0.257, 0.25], ["Tb", "4a", 0, 0, 0], ["Cd", "4c", 0, 0.5427, 0.25], ["Se", "4c", 0, 0.9405, 0.25], ["Se", "8f", 0, 0.3787, 0.5449]], "relaxed_in": "r²SCAN+rVV10", "starting_structure": "a measured one from the Crystallography Open Database"}, "values": {"f_ion's_valence_in_the_Hubbard-I_limit": 3, "energy_to_lift_an_f_electron_into_the_empty_bands_in_the_Hubbard-I_limit_in_eV": 4.0, "energy_to_bring_an_electron_from_the_filled_bands_into_the_f_shell_in_the_Hubbard-I_limit_in_eV": 4.1, "gap_in_the_Hubbard-I_limit_where_it_is_zero_or_a_4f_level_sets_it_in_eV": null, "PBEsol_gap_of_the_bands_other_than_f_at_the_valence_in_the_Hubbard-I_limit_in_eV": 2.0, "free_f_ion's_effective_moment_at_300_K_in_μB": 9.7}, "notes_on_the_results": {"notes": ["Tb is trivalent here, with eight 4f electrons. For each Tb, it would cost 4.0 eV to lift one into the empty bands and 4.1 eV to bring one in from the filled bands.", "With trivalent Tb, the other bands have a gap of 2.0 eV, which PBEsol usually makes 1 to 2 eV too small. PBEsol puts the filled bands too high. With Eu³⁺ filling the cells of 15 hosts, the cost of gaining an electron came out 0.2 to 2 eV under the peak of its charge-transfer absorption in them (Dorenbos, J. Mater. Chem. C 11, 8129, 2023), and least so beside Ti, V or S. The 4f levels lie outside that gap, though they may lie just inside the true one.", "Before rounding, the two costs add up to 8.1 eV. Of that, 2.0 eV is the bands' gap, and −1.3 eV comes from Hund's rules and spin–orbit coupling. The other 7.5 eV is mostly the screened repulsion U between evenly spread 4f electrons, and partly the Fermi level's shift as the other bands fill or empty.", "The free ion's ground multiplet is ⁷F6, with g = 1.49 and a saturated moment of 9.0 μB, and the next lies 259 meV higher. Its effective moment at 300 K is 9.7 μB.", "Leaving the ion in an excited multiplet gives further strong peaks, which cost up to 7.6 eV more in photoemission (4.5 for the strongest peak), and up to 3.3 eV more in inverse photoemission."]}, "run_times": {"this_calculation": ["Elk, PBEsol all-electron ground state with f electrons in the core, 3 runs (12 atoms): 2.5 to 3.0 min each on 16 vCPUs, summing to 8.1 min."]}}